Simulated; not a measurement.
{"formula": "Ce(PO4)Cl", "space_group": "C2/m", "property": "refractive index and optical absorption", "method": {"name": "r²SCAN by independent particles, moved to HSE06's gap, without excitons, local fields, phonons or spin–orbit coupling", "program": "dft", "known_error": "In our tests on 54 crystals with direct gaps over 1.2 eV, it missed the refractive index measured below the gap by 3% on average, while Abbe numbers were about a quarter too high, and absorption near the edge was often only half the measured."}, "notes": ["Local fields, which are strong in a molecule or a molecular ion, would lower the index most along its bonds, and can halve the birefringence. r²SCAN misplaces the f levels of Ce, so the transitions from or to them are unreliable.", "The onsets share the error of HSE06's gap. In our three tests on gaps that end in an empty f level, HSE06 without spin–orbit coupling lay 0 to 1.1 eV above the measured optical gap.", "The remaining notes are on the crystal's structure and ground state.", "The gap in r²SCAN is typically 20 to 30% too narrow, by our tests."], "caution": "Some of these results are doubtful; see the notes after them.", "values": {"refractive_index_at_long_wavelengths": 2.14, "electronic_permittivity": 4.56, "refractive_index_at_589_nm": 2.45, "refractive_index_at_589_nm_by_polarisation": {"along b": 2.15, "at 5° from c": 2.5, "nearly perpendicular to the bc plane": 2.68}, "birefringence_at_long_wavelengths": 0.311, "birefringence_at_589_nm": 0.538, "abbe_number": null, "onset_of_direct_absorption_at_1_per_μm_eV": 2.37, "onset_above_band_gap_eV": 0.14, "onset_of_direct_absorption_at_10_per_μm_eV": 2.55, "direct_absorption_at_589_nm_per_μm": 0, "efficiency_of_an_ideal_solar_cell_0.5_μm_thick_by_direct_absorption_percent": 14.7}, "structure": {"cell": {"a": 9.777, "b": 6.92, "c": 6.492, "beta": 104.53}, "sites": [["Ce", "4i", 0.2393, 0, 0.1483], ["P", "4i", 0.3641, 0, 0.7347], ["O", "4i", 0.2868, 0, 0.4998], ["O", "4i", 0.477, 0, 0.2358], ["O", "8j", 0.1844, 0.3254, 0.1493], ["Cl", "4i", 0.0216, 0, 0.7643]], "relaxed_in": "r²SCAN", "starting_structure": "a calculated one from the Alexandria database"}, "ground_state": {"method": "r²SCAN", "program": "dft", "energy_above_hull_meV_per_atom": 0, "magnetic_order": "none"}, "notes_on_the_results": {"notes": ["Every transition is moved up by 1.04 eV, which makes the least direct gap 2.24 eV, as in HSE06. That is also its band gap, to within 0.02 eV.", "The transition across r²SCAN's least direct gap, at Γ, is forbidden or nearly so: its Kane energy 2|p|²/m is under 0.01 eV. No transition at that point up to 3.0 eV higher has a mean Kane energy of 1 eV.", "Some polarisation reaches 1 per μm at 2.36 eV, and at 2.44 eV all of them do, a spread of 0.09 eV. The first polarisation lies at 36° from a and the last along b, 90° apart.", "Up to 9 eV, the mean ε₂, smoothed by 0.1 eV, has peaks of 5.5 at 2.9 eV, 5.3 at 3.4 eV and 1.2 at 5.3 eV.", "The mean index rises by 0.6474 from 656 to 486 nm, for an Abbe number of 2.2, which doesn't count, since the crystal absorbs at or near those wavelengths.", "Sunlight (AM1.5G) offers 10.1 mA/cm² above the band gap of 2.23 eV, of which a film 500 nm thick on a mirror, with no reflection at its front, absorbs 8.3. With only the radiative loss of a perfect absorber with that gap, a film's efficiency would be 14.7%.", "Spin–orbit coupling, which is left out, narrows the least direct gap by 0.10 eV, and may move the onsets by as much."]}, "run_times": {"this_property": ["HSE06 single point with band energies (14 atoms, 72 k-points, bands at 8 k-points): 2.9 min on 16 vCPUs (AMD EPYC).", "r²SCAN single point with independent-particle optics (14 atoms, 84 k-points, 117 bands, k·p interpolation between the k-points): 57 s on 4 vCPUs (AMD EPYC).", "r²SCAN single point with independent-particle optics (14 atoms, 84 k-points, 1 k-point for the optics, 43 empty bands): 28 s on 4 vCPUs (Intel Xeon).", "Together these used 52 vCPU-minutes."]}}